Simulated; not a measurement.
{"material": "amorphous Hf₅₂Y₂₇Si₂₁ oxide", "family": "amorphous high-κ oxides", "design": {"base": "Hf", "second": "Si", "second_percent": 21, "third": "Y", "third_percent": 27, "fourth": null, "fourth_percent": 0, "nitrogen": 0}, "nominal_atomic_percent": {"Hf": 18.15, "O": 65.1, "Si": 7.33, "Y": 9.42}, "method": "One cell of this glass, which learned potentials quenched from the melt and DFT then relaxed. One cell's values scatter about the glass's. Springs kept the hot anions from pairing. So fast a quench leaves more disorder than a real glass has, and the composition may really crystallise or unmix. VASP then calculated the cells in r²SCAN+rVV10 at one k-point, without spin. A cell counts as relaxed if no force is over 0.15 eV/Å. A learned potential proposes how the ions follow a strain or a field, and directions in which it slides are pinned. That can leave one cell's modulus a fifth too high. The moduli are Voigt's averages, an upper bound. Neighbours are counted within 1.32 times the cation's usual distance to its three nearest anions, and their means are over the cations. The mean bond length averages each kind of bond's median. The formation energy is from the elements' crystals and molecules, whose runs had their own cutoff and k-meshes, with no correction. The electrons' responses are plain r²SCAN's. The spectrum is of independent electrons on a finer mesh, with the empty bands raised by HSE06's shift. Tauc's line is fitted where α is 30,000 to 200,000 per cm, and no gap is given where it ends well below the cells' lowest transitions. The index is at 633 nm, from ε∞ in a finite field, with that spectrum's dispersion.", "check_against_measurements": {"summary": "Against measurements on dense films and bulk glasses of oxides and oxynitrides, this method's mean error, and its root-mean-square error in a change, were: density 1% low and 5% (45 cases); Young's modulus 18% low and 21% (29 cases); index 1% high and 3% (34 cases); dielectric constant κ 3% low and 37% (76 cases); Tauc gap 13% low and 23% (31 cases, and 1 with no value). Over amorphous materials of all sorts, they were 1% high and 2% for 50 bond lengths, and 1% high and 13% for 53 coordination numbers. No formation energy or thermal conductivity was compared.", "properties": {"density": {"bar": "met", "least_change_taken_as_resolved": "12%"}, "Young's modulus": {"bar": "missed, with an error in a change of 21% (23% among films), against a bar of 11% and 64% for predicting no change", "least_change_taken_as_resolved": "26%"}, "refractive index": {"bar": "missed, with an error in a change of 4.1% among films, against a bar of 3.5% and 19% for predicting no change", "least_change_taken_as_resolved": "7%"}, "dielectric constant κ": {"bar": "missed, with an error in a change of 37% (45% among films), against a bar of 15% and 90% for predicting no change", "least_change_taken_as_resolved": "57%"}, "Tauc gap": {"bar": "missed, with an error in a change of 23%, against a bar of 9% and 39% for predicting no change", "least_change_taken_as_resolved": "26%"}, "mean bond length": {"bar": "missed, with an error in a change of 2.7% among films, against a bar of 2% and 22% for predicting no change", "least_change_taken_as_resolved": "4%"}, "mean coordination number": {"bar": "missed, with an error in a change of 13% (15% among films), against a bar of 10% and 69% for predicting no change", "least_change_taken_as_resolved": "17%"}}}, "atoms_in_the_cell": {"Hf": 19, "O": 67, "Si": 7, "Y": 10}, "density_g_per_cm3": 7.254, "youngs_modulus_gpa": 111.734, "mean_coordination": 6.222, "mean_bond_length_angstrom": 2.123, "formation_energy_ev_per_atom": -3.638, "bulk_modulus_gpa": 116.302, "shear_modulus_gpa": 41.696, "failures": [], "structure_from_the_learned_potential": {"cubic_cell_side_angstrom": 10.873, "positions_angstrom": {"Hf": [[3.461, 6.4, 6.431], [5.72, 8.64, 5.558], [6.132, 3.661, 1.926], [8.579, 4.421, 10.572], [3.086, 2.872, 7.616], [9.007, 5.065, 7.03], [10.683, 7.394, 5.802], [2.755, 0.317, 5.306], [8.97, 5.502, 3.238], [4.09, 1.29, 10.817], [10.455, 10.447, 4.992], [9.161, 1.637, 8.013], [1.423, 6.477, 1.23], [7.319, 1.325, 10.733], [8.076, 2.572, 4.956], [0.737, 5.782, 8.652], [1.779, 10.699, 2.168], [1.171, 2.939, 10.45], [4.298, 5.304, 10.606]], "O": [[1.381, 8.772, 1.133], [10.063, 0.109, 7.042], [9.372, 8.877, 5.658], [6.258, 7.921, 0.824], [4.789, 6.637, 4.776], [5.249, 5.471, 7.161], [1.935, 7.286, 5.4], [0.511, 7.16, 10.32], [7.481, 1.752, 6.772], [8.089, 2.815, 9.381], [6.573, 10.423, 0.584], [5.303, 6.685, 9.339], [6.554, 1.841, 3.944], [3.347, 1.22, 3.249], [8.042, 0.272, 9.037], [1.984, 4.932, 0.053], [0.306, 5.434, 6.624], [8.017, 3.019, 1.224], [10.723, 6.013, 2.376], [5.245, 9.604, 9.484], [1.098, 1.402, 1.081], [6.981, 7.424, 7.001], [1.719, 3.402, 3.241], [9.293, 1.071, 4.342], [5.677, 1.777, 1.244], [2.827, 9.431, 3.707], [3.415, 7.091, 0.303], [10.267, 9.668, 10.535], [6.912, 9.862, 6.522], [7.176, 4.348, 3.526], [0.367, 8.517, 4.026], [1.696, 2.0, 6.252], [6.261, 4.261, 10.714], [1.101, 0.589, 3.981], [4.27, 8.245, 6.947], [4.923, 2.702, 6.737], [10.224, 7.416, 7.759], [4.976, 5.352, 1.642], [8.898, 0.616, 0.921], [10.55, 10.406, 2.316], [9.276, 6.105, 5.137], [1.37, 9.999, 6.121], [9.824, 4.885, 8.979], [10.837, 1.754, 9.182], [7.474, 6.926, 2.951], [3.275, 2.849, 1.049], [5.602, 1.528, 9.436], [8.409, 6.105, 0.821], [4.109, 3.907, 9.133], [4.445, 3.519, 3.304], [1.484, 3.898, 8.568], [2.972, 4.434, 6.07], [2.535, 6.589, 8.217], [7.485, 5.422, 8.556], [1.692, 9.374, 9.369], [2.598, 1.665, 9.495], [7.652, 8.465, 9.676], [2.49, 7.006, 2.909], [5.784, 8.984, 3.56], [3.364, 0.64, 7.333], [9.699, 3.646, 3.838], [9.701, 3.206, 6.601], [8.684, 8.748, 1.504], [3.557, 10.649, 1.059], [4.72, 10.592, 5.281], [7.385, 4.256, 6.145], [10.345, 3.616, 0.468]], "Si": [[3.108, 2.8, 2.722], [6.45, 9.132, 10.477], [9.557, 10.029, 1.108], [0.733, 8.774, 10.511], [6.276, 6.423, 8.04], [7.724, 7.455, 1.451], [1.93, 8.107, 3.972]], "Y": [[1.256, 0.271, 8.108], [5.439, 0.209, 3.04], [8.53, 9.134, 7.815], [4.761, 7.313, 2.545], [5.647, 0.505, 7.312], [5.382, 4.328, 5.136], [6.177, 3.527, 8.381], [10.113, 2.049, 2.221], [3.639, 8.27, 9.192], [0.798, 3.679, 5.256]]}}, "structure_relaxed_by_dft": {"cubic_cell_side_angstrom": 10.83, "positions_angstrom": {"Hf": [[3.455, 6.39, 6.427], [5.712, 8.602, 5.516], [6.117, 3.619, 1.957], [8.529, 4.417, 10.532], [3.069, 2.851, 7.584], [8.96, 5.073, 7.014], [10.655, 7.377, 5.784], [2.747, 0.296, 5.282], [8.93, 5.497, 3.235], [4.072, 1.303, 10.751], [10.396, 10.401, 4.936], [9.115, 1.634, 7.957], [1.419, 6.44, 1.223], [7.297, 1.341, 10.691], [8.03, 2.587, 4.917], [0.741, 5.766, 8.629], [1.784, 10.657, 2.154], [1.137, 2.919, 10.383], [4.28, 5.25, 10.583]], "O": [[1.376, 8.738, 1.133], [10.016, 0.11, 6.988], [9.319, 8.831, 5.614], [6.225, 7.895, 0.817], [4.769, 6.626, 4.769], [5.222, 5.455, 7.162], [1.937, 7.261, 5.382], [0.484, 7.124, 10.291], [7.428, 1.759, 6.739], [8.069, 2.808, 9.338], [6.577, 10.38, 0.587], [5.285, 6.659, 9.335], [6.527, 1.865, 3.85], [3.324, 1.21, 3.219], [8.007, 0.263, 8.996], [1.962, 4.912, 0.016], [0.306, 5.432, 6.607], [7.99, 3.01, 1.235], [10.691, 5.991, 2.389], [5.251, 9.581, 9.426], [1.115, 1.391, 1.055], [6.978, 7.375, 6.971], [1.676, 3.377, 3.207], [9.239, 1.08, 4.309], [5.649, 1.764, 1.218], [2.819, 9.394, 3.685], [3.408, 7.048, 0.332], [10.217, 9.641, 10.492], [6.908, 9.822, 6.476], [7.151, 4.34, 3.554], [0.358, 8.474, 3.989], [1.684, 1.974, 6.225], [6.242, 4.218, 10.68], [1.093, 0.6, 3.964], [4.275, 8.223, 6.941], [4.891, 2.681, 6.685], [10.196, 7.406, 7.741], [4.973, 5.315, 1.658], [8.88, 0.641, 0.914], [10.512, 10.371, 2.325], [9.235, 6.081, 5.131], [1.352, 9.934, 6.082], [9.794, 4.876, 8.957], [10.774, 1.74, 9.141], [7.422, 6.912, 2.973], [3.279, 2.867, 1.036], [5.585, 1.518, 9.386], [8.373, 6.078, 0.862], [4.098, 3.863, 9.105], [4.408, 3.506, 3.311], [1.469, 3.873, 8.505], [2.957, 4.425, 6.054], [2.55, 6.562, 8.22], [7.461, 5.401, 8.559], [1.681, 9.322, 9.324], [2.572, 1.647, 9.433], [7.64, 8.401, 9.634], [2.481, 6.953, 2.901], [5.77, 8.944, 3.517], [3.349, 0.601, 7.299], [9.65, 3.643, 3.83], [9.658, 3.203, 6.569], [8.649, 8.722, 1.522], [3.562, 10.599, 1.031], [4.715, 10.535, 5.245], [7.336, 4.247, 6.156], [10.304, 3.612, 0.47]], "Si": [[3.083, 2.792, 2.704], [6.447, 9.097, 10.427], [9.515, 10.004, 1.111], [0.718, 8.735, 10.47], [6.259, 6.408, 8.038], [7.68, 7.436, 1.468], [1.922, 8.066, 3.949]], "Y": [[1.239, 0.255, 8.062], [5.418, 0.189, 2.984], [8.517, 9.111, 7.778], [4.732, 7.28, 2.524], [5.624, 0.472, 7.295], [5.337, 4.329, 5.131], [6.164, 3.498, 8.313], [10.102, 2.061, 2.235], [3.633, 8.244, 9.19], [0.791, 3.672, 5.244]]}}, "run_times": ["melt and quench on the learned potential PET-MAD-S 1.6 (with VASP's single points, to correct its pressure), 6 runs (98 to 103 atoms): 6,054 to 7,812 s each on 4 vCPUs (AMD EPYC).", "r²SCAN+rVV10 relaxation in VASP, 6 runs (98 to 103 atoms): 264 to 764 s each on 16 vCPUs (AMD EPYC, Intel Xeon).", "r²SCAN response to a field in VASP, 4 runs (98 to 100 atoms): 994 to 2,345 s each on 16 vCPUs (AMD EPYC, Intel Xeon).", "r²SCAN+rVV10 force constants in VASP, 4 runs (98 to 100 atoms): 741 to 1,071 s each on 16 vCPUs (AMD EPYC).", "r²SCAN+rVV10 elastic constants in VASP, 5 runs (98 to 103 atoms): 900 to 1,162 s each on 16 vCPUs (AMD EPYC, Intel Xeon).", "HSE06 levels in VASP, 4 runs (98 to 100 atoms): 114 to 282 s each on 16 vCPUs (AMD EPYC, Intel Xeon).", "r²SCAN optical spectrum in VASP, 4 runs (98 to 100 atoms): 613 to 1,107 s each on 16 vCPUs (AMD EPYC, Intel Xeon).", "r²SCAN+rVV10 elastic constants in VASP, with no result: 1,373 s on 16 vCPUs (Intel Xeon)."]}